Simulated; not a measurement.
{"formula": "Ca5TiSn4(BO3)10", "space_group": "P-1", "property": "relaxed structure and formation energy", "method": {"name": "r²SCAN", "program": "dft", "known_error": "On oxides and halides in our tests, it missed measured formation enthalpies by 0.07 eV per atom and volumes by 1% on average. Its competing phases and elements may have used any of our builds. Put on one zero, their energies agreed within 0.13 meV per atom in nine of ten, but about one magnetic run in fifty ended in another state."}, "notes": ["A learned potential took the relaxation's first steps, and DFT finished it. No distortion of lower symmetry was looked for, except any that an order of spins or orbitals brings, so the crystal may be unstable against one.", "The values with spin–orbit coupling rest on a further run, with no atom moved. All the others leave it out.", "The hull is built from a list of measured and predicted phases of these elements, in the same method. Most of those were relaxed by a learned potential and then loosely by DFT, which in a few left the potential's cell as it was.", "In our tests the cohesive energies of 22 transition metals missed by 0.4 eV per atom on average, and a compound carries its elements' errors in proportion.", "A label such as Ca1 counts that element's sites, in the structure's order.", "Our list of phases has no other structure of this formula, so none was compared.", "The relaxed crystal is itself among the listed phases, one from the Materials Project.", "In a wide-gap oxide of Ti, V, Nb, Ta, Mo or W, the gap in r²SCAN is typically 0 to 15% below the measured edge of absorption, by our tests."], "caution": "Some of these results are doubtful; see the notes after them.", "structure": {"cell": {"a": 4.857, "b": 6.029, "c": 18.91, "alpha": 96.89, "beta": 97.36, "gamma": 90.03}, "sites": [["Ca", "1a", 0, 0, 0], ["Ca", "2i", 0.2019, 0.8021, 0.4006], ["Ca", "2i", 0.4033, 0.6017, 0.8044], ["Ti", "1e", 0.5, 0.5, 0], ["Sn", "2i", 0.1039, 0.9011, 0.1995], ["Sn", "2i", 0.3016, 0.6986, 0.6014], ["B", "2i", 0.0437, 0.4754, 0.0936], ["B", "2i", 0.1499, 0.3299, 0.3028], ["B", "2i", 0.247, 0.2733, 0.4955], ["B", "2i", 0.3483, 0.1271, 0.7051], ["B", "2i", 0.4464, 0.076, 0.8976], ["O", "2i", 0.0333, 0.414, 0.8442], ["O", "2i", 0.0569, 0.1623, 0.443], ["O", "2i", 0.0681, 0.1418, 0.7092], ["O", "2i", 0.1303, 0.6539, 0.693], ["O", "2i", 0.1578, 0.633, 0.9565], ["O", "2i", 0.1601, 0.3848, 0.5564], ["O", "2i", 0.242, 0.2165, 0.2429], ["O", "2i", 0.2537, 0.9625, 0.8462], ["O", "2i", 0.2755, 0.9493, 0.1083], ["O", "2i", 0.3201, 0.4578, 0.0848], ["O", "2i", 0.3374, 0.4409, 0.356], ["O", "2i", 0.366, 0.1983, 0.9574], ["O", "2i", 0.4406, 0.0143, 0.6452], ["O", "2i", 0.4653, 0.7611, 0.2416], ["O", "2i", 0.474, 0.7444, 0.5099]], "relaxed_in": "r²SCAN", "before_relaxation": {"source": "a calculated one from the Materials Project", "space_group": "P-1", "cell": {"a": 4.897, "b": 6.13, "c": 19.145, "alpha": 97.43, "beta": 97.34, "gamma": 90.02}, "sites": [["Ca", "1a", 0, 0, 0], ["Ca", "2i", 0.2, 0.8, 0.4], ["Ca", "2i", 0.4017, 0.6004, 0.8019], ["Ti", "1e", 0.5, 0.5, 0], ["Sn", "2i", 0.1004, 0.8997, 0.1998], ["Sn", "2i", 0.3, 0.6999, 0.6001], ["B", "2i", 0.045, 0.4766, 0.0931], ["B", "2i", 0.152, 0.3264, 0.3041], ["B", "2i", 0.2479, 0.2736, 0.4957], ["B", "2i", 0.3519, 0.1266, 0.7043], ["B", "2i", 0.4496, 0.079, 0.8968], ["O", "2i", 0.0357, 0.4161, 0.8445], ["O", "2i", 0.0614, 0.1601, 0.4429], ["O", "2i", 0.0719, 0.1421, 0.7085], ["O", "2i", 0.1284, 0.6576, 0.692], ["O", "2i", 0.1551, 0.63, 0.9576], ["O", "2i", 0.1558, 0.3857, 0.5557], ["O", "2i", 0.2445, 0.2141, 0.2442], ["O", "2i", 0.2604, 0.964, 0.8449], ["O", "2i", 0.2713, 0.9448, 0.1081], ["O", "2i", 0.3218, 0.4581, 0.0852], ["O", "2i", 0.3382, 0.4397, 0.3571], ["O", "2i", 0.3666, 0.1992, 0.9565], ["O", "2i", 0.4441, 0.0145, 0.6444], ["O", "2i", 0.4621, 0.7598, 0.2427], ["O", "2i", 0.4721, 0.7423, 0.5083]]}}, "values": {"formation_energy_eV_per_atom": -2.713, "energy_above_hull_meV_per_atom": 3, "cohesive_energy_eV_per_atom": 6.22, "band_gap_eV": 3.63, "density_g_per_cm3": 3.99, "volume_Å3_per_atom": 10.9, "magnetic_order": "none", "formation_energy_with_spin_orbit_eV_per_atom": -2.711, "band_gap_with_spin_orbit_eV": 3.63, "dimensions_of_bonding": 3, "is_polar": false, "nearest_neighbours_Å": {"B–O": 1.37, "Ti–O": 1.96, "Sn–O": 2.05, "Ca–O": 2.35}, "neighbours": {"Ca1 and Ca3": "6 O at 2.35 to 2.43 Å [CaO₆ octahedron, angles 84 to 96°; more O from 3.24 Å]", "Ca2": "6 O (2 at 2.36 and 4 at 2.37 Å) [CaO₆ octahedron, angles 85 to 95°]", "Ti": "6 O (2 at 1.96 and 4 at 1.97 Å) [TiO₆ octahedron]", "Sn1 and Sn2": "6 O at 2.05 to 2.06 Å [SnO₆ octahedron]", "B1, B2, B3, B4 and B5": "3 O at 1.37 to 1.38 Å", "O1, O2, O3, O4, O6, O7, O8, O9, O11, O13, O14 and O15": "1 B at 1.38 Å, 1 Sn at 2.05 to 2.06 Å (B–O–Sn 123 to 125°) and 1 Ca at 2.35 to 2.40 Å", "O5, O10 and O12": "1 B at 1.37 to 1.38 Å, 1 Ti at 1.96 to 1.97 Å (B–O–Ti 126 to 129°) and 1 Ca at 2.40 to 2.43 Å"}, "shortest_distances_of_other_pairs_Å": {"Ca–Ti": 3.79, "Ca–Sn": 3.85}, "lowest_mixture_of_other_formulas": [{"formula": "CaSn(BO3)2", "space_group": "R-3", "share_of_atoms": 0.8, "formation_energy_eV_per_atom": -2.631, "structure_is_from": "the Materials Project"}, {"formula": "CaB2O4", "space_group": "Pccn", "share_of_atoms": 0.14, "formation_energy_eV_per_atom": -2.935, "structure_is_from": "the Materials Project"}, {"formula": "TiO2", "space_group": "I4_1/amd", "share_of_atoms": 0.06, "formation_energy_eV_per_atom": -3.326, "structure_is_from": "the Materials Project"}], "energy_above_that_mixture_meV_per_atom": 3}, "notes_on_the_results": {"notes": ["Through its 6 O, Ca1 shares corners with 4 Ti, 2 Sn and 6 B. Through its 6 O, Ca2 shares corners with 6 Sn and 6 B. Through its 6 O, Ca3 shares corners with 1 Ti, 5 Sn and 6 B. Through its 6 O, Ti shares corners with 6 Ca and 6 B. Through its 6 O, each Sn shares corners with 6 Ca and 6 B. Through its 3 O, B1 shares corners with 3 Ca, 2 Ti and 1 Sn. Through their 3 O, B2 to B4 each share corners with 3 Ca and 3 Sn. Through its 3 O, B5 shares corners with 3 Ca, 1 Ti and 2 Sn.", "The formation energy is relative to fcc Ca, ω-Ti (lower in r²SCAN than its usual form), grey Sn, α-rhombohedral B and O₂ molecules.", "The TiO₂ in the mixture lies 14 meV per atom below its usual form, which is in space group P4_2/mnm (COD 9001681).", "No moments survive from a start with parallel spins.", "Whether the band gap is direct is left open, since the calculated cell is nearly 5 copies of a smaller one, whose bands it folds together."]}, "run_times": {"relaxation_and_ground_state": ["The learned potential PET-MAD, first guess at the structure, which DFT may not use (50 atoms): 23 s on 4 vCPUs (AMD EPYC).", "r²SCAN single point, 3 runs (50 atoms): from 10 s (12 k-points) to 27 s (72 k-points) on 16 vCPUs (AMD EPYC), summing to 55 s.", "r²SCAN relaxation (50 atoms, 18 k-points, 5 steps): 21 s on 16 vCPUs (AMD EPYC).", "r²SCAN single point with band energies, 2 runs (50 atoms, 18 k-points): 31 s (bands at 52 k-points) and 43 s (bands at 99 k-points) on 16 vCPUs (AMD EPYC).", "r²SCAN+SOC single point with band energies (50 atoms, 12 k-points, bands at 12 k-points): 37 s on 16 vCPUs (AMD EPYC).", "Together these used 51 vCPU-minutes."]}}